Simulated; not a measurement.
{"formula": "VFe2Ni5", "space_group": "Fmm2", "property": "magnetocrystalline anisotropy and orbital moments", "method": {"name": "r²SCAN with spin–orbit coupling, in the projected form, by second variation, summed by tetrahedra, without the spins' canting", "program": "dft", "known_error": "On 20 ferromagnetic metals in our tests, given their measured structures and orders, it had the measured easy direction for 16 and the anisotropy constant within a factor of two for 10, but another order can reverse its sign. r²SCAN has no unique form for spins that can tilt. On 60 random magnets with small cells, in the DFT code but with smearing, older PAW data and coarser k-meshes, the spin–orbit part in its multicollinear form, which we trust less, differed from the projected form's by a median of 21%, and had the other sign for 6."}, "notes": ["The anisotropy field is 2K/M, the magnetic hardness is √(K/μ₀M²), and the bound on the energy product is for a coercivity as large as that field.", "The anisotropy is for 0 K, and includes the dipolar energy. We haven't tested the orbital moments against measurements.", "The remaining notes are on the crystal's structure and ground state.", "r²SCAN puts the magnetic metals Cr, Fe and Co too low in energy beside many of their compounds, so one that has been made can seem unstable, most of all where that element is among its competing phases.", "r²SCAN can give a metal moments that are too large, or that the real one lacks, and can choose the wrong order."], "structure": {"cell": {"a": 4.987, "b": 8.182, "c": 8.754}, "sites": [["V", "4a", 0, 0, 0], ["Fe", "8c", 0, 0.2447, 0.3358], ["Ni", "4a", 0, 0, 0.5044], ["Ni", "8b", 0.25, 0.25, 0.0861], ["Ni", "8d", 0.2468, 0, 0.7468]], "relaxed_in": "r²SCAN", "starting_structure": "a calculated one from the Alexandria database"}, "values": {"anisotropy_constant_MJ_per_m3": 0.17, "anisotropy_energy_meV_per_magnetic_atom": 0.012, "easy_axis": "a", "hard_axis": "c", "direction_is_clear_of_the_k_point_error": true, "anisotropy_field_T": 0.48, "magnetic_hardness_parameter": 0.53, "bound_on_the_energy_product_kJ_per_m3": 153, "spin_magnetisation_T": 0.88, "orbital_moments_μB": {"spins along a": {"V": -0.018, "Fe": 0.049, "Ni1": 0.045, "Ni2": 0.034, "Ni3": 0.032}, "spins along b": {"V": -0.016, "Fe": 0.055, "Ni1": 0.035, "Ni2": 0.038, "Ni3": 0.029}}}, "ground_state": {"method": "r²SCAN", "program": "dft", "energy_above_hull_meV_per_atom": 88, "magnetic_order": "ferrimagnetic"}, "notes_on_the_results": {"notes": ["In the calculated order, spins are parallel out to 2.46 Å, and opposed in all of the Ni1–V pairs at 2.49 Å and in none of the Ni2–Ni2 pairs at 2.49 Å. An element's sites are numbered as they come in the structure. The real crystal's pattern can be another.", "Spin–orbit coupling is added to the collinear state by second variation. In r²SCAN the spin moments within atomic spheres are V −1.40, Fe 2.99, Ni1 0.63, Ni2 0.56, Ni3 0.54 μB. The magnetic atoms are taken to be those of V, Fe, Ni1, Ni2 and Ni3.", "The easiest direction is a. Spins along b cost 0.0118 meV per magnetic atom more, and along c, the hardest, 0.0351. The barrier between the first two is K = 0.169 MJ/m³, to within about 0.041 from the k-points and how they are summed.", "In meV per magnetic atom, the energy along b less that along a is made of −0.0134 from spin–orbit coupling in second variation with smearing, +0.0057 from removing the smearing and +0.0195 from the dipolar fields between the atoms (without a sample's shape). Half the change in each element's spin–orbit energy is V −0.0010, Fe −0.0122, Ni −0.0001. That splits what two elements cause together equally between them, and would add up to the first part if second order were exact.", "Orbital moments are means over a site's atoms, projected on orthogonalised (Löwdin) atomic orbitals, in second variation, and positive where parallel to the atom's spin.", "The dipolar part is summed over the spin density of the run without spin–orbit coupling. It leaves out each atom's field on itself, taking an atom to be all the points that lie nearest to it. With touching spheres as the atoms, it would be +0.0194 meV per magnetic atom, in place of +0.0195.", "In its projected form, r²SCAN sees the spin density only along the direction that is being tested, so a tilt of the spins away from that direction has no exchange field. Symmetry lets the spins cant when they lie along some of these directions. The projected form leaves out the energy of that canting, which can exceed the whole anisotropy, and reverse its sign.", "The finest k-mesh has 13,824 points. The directions' energies are summed on it by tetrahedra, which have no smearing but converge more slowly with the k-mesh. The density, the spin and orbital moments and the elements' shares have a Gaussian smearing of 0.1 eV. The PAW data and the cutoff, of 561 eV, are the defaults of the DFT code."]}, "run_times": {"this_property": ["r²SCAN single point (8 atoms, 8×8×8 k-mesh, spin-polarised): 40 s on 4 vCPUs (Intel Xeon).", "NumPy and SciPy, dipolar sum over the spin density: 3 s on 4 vCPUs (Intel Xeon).", "r²SCAN single point with force-theorem magnetic anisotropy, continued from the converged state, 2 runs (8 atoms, 8×8×8 k-mesh, spin-polarised): 8.4 min (16×16×16 k-mesh for the non-self-consistent bands) and 21 min (24×24×24 k-mesh for the non-self-consistent bands) on 4 vCPUs (Intel Xeon).", "Together these used 2.0 vCPU-hours."]}}